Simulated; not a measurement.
{"formula": "Ag4P2S7", "space_group": "C2/c", "property": "band gap", "method": {"name": "HSE06, without phonons or spin–orbit coupling, but for the values that name the coupling", "program": "dft", "known_error": "In our tests on 80 compounds of Cu or Ag, HSE06 missed the measured gap by 0.35 eV on average, and was usually too narrow."}, "notes": ["Coordinates of k are in the reciprocal axes of the conventional cell."], "values": {"band_gap_eV": 2.9, "gap_type": "indirect", "valence_top_at": "zone-boundary point k = (1, 0, 0)", "conduction_bottom_at": "Γ", "least_direct_gap_eV": 2.95, "least_direct_gap_at": "zone-boundary point k = (1, 0, 0)", "band_gap_with_spin_orbit_eV": 2.89}, "structure": {"cell": {"a": 10.881, "b": 6.547, "c": 16.333, "beta": 106.73}, "sites": [["Ag", "8f", 0.0394, 0.2153, 0.0538], ["Ag", "8f", 0.2421, 0.2084, 0.662], ["P", "8f", 0.1088, 0.1779, 0.8567], ["S", "4e", 0, -0.0024, 0.25], ["S", "8f", 0.0047, 0.3654, 0.5993], ["S", "8f", 0.1731, 0.064, 0.4359], ["S", "8f", 0.2439, 0.1786, 0.1766]], "relaxed_in": "r²SCAN", "starting_structure": "a measured one from the Crystallography Open Database"}, "ground_state": {"method": "r²SCAN", "program": "dft", "energy_above_hull_meV_per_atom": 0, "band_gap_eV": 2.19, "magnetic_order": "none"}, "notes_on_the_results": {"notes": ["The gap with spin–orbit coupling is HSE06's, less the 0.01 eV that the coupling takes from the gap in r²SCAN on this structure."]}, "run_times": {"this_property": ["HSE06 single point with band energies (26 atoms, 15 k-points, bands at 2 k-points): 36 s on 16 vCPUs (AMD EPYC).", "r²SCAN+SOC single point with band energies (26 atoms, 15 k-points, with a search for the band edges over many further k-points): 32 s on 16 vCPUs (AMD EPYC).", "Together these used 18 vCPU-minutes.", "Of these, the runs added for a study of the band edges with spin–orbit coupling (methods run: r²SCAN+SOC) used 8.5 vCPU-minutes.", "A calculation may also rest on runs that weren't added for it."]}}